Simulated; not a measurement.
{"series": "XPS lines: the O vacancy in a stack of HfSiO₄ on Si(001), by its depth at interface 2, the lower (001) face of Si under HfSiO₄", "what_changes": "its depth. The atom with the hole differs too, as each member says", "about": "These values are gathered from the members' own records, and the series may have further members that aren't given here. A pair of members is compared in the methods that have both. The methods disagree on it if two put it in opposite orders, each by more than any stated margin, and it's otherwise too close to tell if one is within that margin. Signs are counted likewise. A percentage is null where the mean size is within the margin. Agreement between methods doesn't show that they're right.", "quantities": [{"quantity": "the change that the defect makes in an atom's O 1s binding energy, in eV, with the defect in charge 0", "methods_and_checks": ["XPS binding energies by ΔSCF in VASP 6.6.1, with plane waves to 420 eV and PAW potentials, in the screened hybrid HSE06, the meta-GGA r²SCAN and the GGA PBEsol, each self-consistent. A binding energy is the total energy with one core electron taken from one atom, less the ground state's, with the atoms held. The valence electrons relax about the hole. The hole is spherical and has no spin, and the other core electrons are frozen, so there are no multiplets, spin–orbit splittings, satellites or widths. The structures were relaxed beforehand in our DFT code's HSE06. The runs have the one k-point (¼, ¼, ¼). The electron leaves the cell, and the hole's periodic images are removed by this study's own solution of Komsa and Pasquarello's model, with the layers' calculated optical permittivities. That leaves a lone hole at its nearest interface, with the thick layer on each side going on for ever, and with any layer of under 8.5 Å between them as it is. No layer has free carriers. The defect has the lowest form that a search found near its site, from starts that were built by rule or proposed by learned potentials. It's named as it was built, and its bonds show what it became. Only a few of the added and near atoms have a hole. Most near ones were picked for a bond to an added atom or for the largest change of their potential in our DFT code, so they aren't typical. Each charge has the spin that a search for lower electronic states found in our DFT code, and keeps it with the hole. Of the charges that stayed at the defect, those given are up to three that HSE06 has lowest as the Fermi level crosses the gap of Si, with the one at its top, and the neutral one of a bare O vacancy. None under −4 was tried, and those over +4 only for some impurities and added protons. The defect's own images are removed by that model too, with static permittivities, and its cell is lined up with the clean stack at the far atoms. Each binding energy is calculated as a difference from the same line in a gas, and put on an absolute scale by the measured O 1s at 539.9 eV in H₂O (as given in Huang, J. Chem. Theory Comput., 20, 7990, 2024). A shift uses no measured value. The valence edge of Si is its bulk's, at the layer's middle in the clean stack, in each functional's own bands, and a crystal's includes spin–orbit coupling. Its distance from this cell's last filled level is our DFT code's, with r²SCAN's for PBEsol. A measurement from the Fermi level is higher by that level's height over the edge. Against measurements, this study's HSE06 values (r²SCAN's at metals) were off on average by 0.32 eV (28.4%) in 55 shifts of atoms at interfaces or defects (with the right sign in 50 of the 51 of 0.3 eV or more), 0.33 eV (12.1%) in 16 shifts between layers (with the right sign in 16 of the 16 of 0.3 eV or more) and 0.42 eV (42% of a typical shift of 1 eV) in 38 lines counted from another element's or from a metal's Fermi level. Our marks are 25% with nine right signs in ten for each of the first two groups, and 0.5 eV for the third. By those, the first misses. Without GeO₂'s values, whose miss led us to change Ge's PAW file, the first group was 0.29 eV (26.6%) off, and the first misses. 49 more measured values have no calculated one. A measured peak's assignment to a bonding is itself often inferred, and some were measured on another shell, as Ga's and Ge's 3d. Of the shifts in the first two groups, O's 12 were 0.50 eV (32.1%) off. As a test of the frozen core, HSE06's shifts between gas molecules were set against all-electron ΔSCF in PySCF: O 1s was, on average over 15 shifts, 0.02 eV (1%) off. Each value is one atom's, in one small model, and atoms of one bonding differ by a few tenths of an eV in a glass. The core is frozen but for the hole."], "members": [{"member": "a vacancy of O (built at O233), 5.7 Å into the amorphous HfSiO₄ from interface 2: O151, 2.2 Å from the defect's centre, with bonds to two Hf and one Si", "HSE06": 0.04, "r²SCAN": 0.04, "PBEsol": 0.05}, {"member": "a vacancy of O (built at O160), 2.8 Å into the amorphous HfSiO₄ from interface 2: O122, 1.2 Å from the defect's centre, with bonds to two Hf", "note": "With the defect in charge 0, the vacancy has shifted by one site; O122 lies 1.9 Å from its own site in the clean stack; 4 bonds beyond the defect's own atoms have formed or broken, so the changes include a rearrangement of the stack.", "PBEsol": -0.9}, {"member": "a vacancy of O (built at O160), 2.8 Å into the amorphous HfSiO₄ from interface 2: O234, 5.4 Å from the defect's centre, with bonds to two Hf and one Si", "note": "With the defect in charge 0, the vacancy has shifted by one site; O122 lies 1.9 Å from its own site in the clean stack; 4 bonds beyond the defect's own atoms have formed or broken, so the changes include a rearrangement of the stack."}]}]}